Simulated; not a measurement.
{"formula": "C22H24Cl4Cu2N6S2", "space_group": "P-1", "property": "effective masses", "method": {"name": "r²SCAN+rVV10 without spin–orbit coupling or phonons, as the bare bands' conductivity masses, averaged over each edge's carriers at 300 K", "program": "The DFT code and BoltzTraP2 26.3.1"}, "notes": ["A carrier's mass is the harmonic mean over directions.", "The distance to the next band is the least at one k-point, among the states within 0.1 eV of the edge.", "The moments are held in their order, which a real crystal may have lost at 300 K. Another order, even of nearly the same energy, can halve or double a heavy mass.", "Values are capped at 50 mₑ. A heavier mass is only rough, and the interpolation's noise can make it far too light.", "Coordinates of k are in the reciprocal axes of the conventional cell.", "The remaining notes are on the crystal's structure and ground state.", "r²SCAN binds monovalent Cu in halides too weakly against divalent Cu and the metal, by 0.3 to 0.5 eV for each Cu atom in our tests against measurement. So it makes the real CuCl, CuBr and CuI unstable, and halides with less Cu too stable.", "Without a U, the gap in r²SCAN+rVV10 of a compound with moments on an open d shell can be several times too narrow.", "r²SCAN+rVV10 can choose the wrong magnetic order, or give one to a crystal that really has none."], "caution": "Some of these results are doubtful; see the notes after them.", "values": {"electron_mass_mₑ": "over 50", "electron_masses_by_direction_mₑ": {"at 9° from b": "over 50", "at 16° from the normal to the bc plane": "over 50", "normal to the ab plane": "over 50"}, "electron_density_of_states_mass_mₑ": 21, "effective_density_of_conduction_states_at_300_K_per_cm3": 2.3e+21, "conduction_bottom_at": "zone-boundary point k = (0.5, 0.5, 0.5)", "distance_to_the_next_conduction_band_of_its_spin_eV": 0.75, "hole_mass_mₑ": "over 50", "hole_masses_by_direction_mₑ": {"at 8° from the normal to the ac plane": 32, "at 8° from a": 47, "at 3° from the normal to the ab plane": "over 50"}, "hole_density_of_states_mass_mₑ": 13, "effective_density_of_valence_states_at_300_K_per_cm3": 1.2e+21, "valence_top_at": "zone-boundary point k = (0.5, 0, 0.5)", "distance_to_the_next_valence_band_of_its_spin_eV": 0.07}, "structure": {"cell": {"a": 7.639, "b": 7.867, "c": 11.87, "alpha": 85.9, "beta": 76.42, "gamma": 71.8}, "sites": [["N", "2i", 0.1183, 0.5, 0.2847], ["N", "2i", 0.2567, 0.8927, 0.5781], ["N", "2i", 0.3149, 0.5517, 0.0606], ["H", "2i", 0.0269, 0.293, 0.2495], ["H", "2i", 0.1317, 0.1042, 0.4137], ["H", "2i", 0.1445, 0.8271, 0.413], ["H", "2i", 0.2815, 0.2245, 0.5433], ["H", "2i", 0.2847, 0.943, 0.0359], ["H", "2i", 0.2736, 0.9301, 0.8353], ["H", "2i", 0.3197, 0.5272, 0.5021], ["H", "2i", 0.338, 0.6967, 0.8075], ["H", "2i", 0.304, 0.3062, 1.017], ["H", "2i", 0.3676, 0.7446, 0.3221], ["H", "2i", 0.444, 0.8843, 0.1302], ["H", "2i", 0.5097, 0.814, 0.7614], ["Cu", "2i", 0.0342, 0.6334, 0.1467], ["C", "2i", 0.0947, 0.3377, 0.3072], ["C", "2i", 0.153, 0.234, 0.3983], ["C", "2i", 0.1992, 0.5659, 0.3526], ["C", "2i", 0.2366, 0.3008, 0.47], ["C", "2i", 0.2193, 0.7507, 0.3334], ["C", "2i", 0.2594, 0.4684, 0.4468], ["C", "2i", 0.3046, 0.8618, 0.6646], ["C", "2i", 0.3352, 0.8468, 0.1015], ["C", "2i", 0.3608, 0.823, 0.7738], ["C", "2i", 0.3935, 0.3916, 0.0101], ["C", "2i", 0.4189, 0.6627, 0.051], ["S", "2i", 0.1269, 0.8822, 0.2174], ["Cl", "2i", 0.0261, 0.2362, 0.0226], ["Cl", "2i", 0.2723, 0.3409, 0.7675]], "relaxed_in": "r²SCAN+rVV10", "starting_structure": "a measured one from the Crystallography Open Database"}, "ground_state": {"method": "r²SCAN+rVV10", "program": "dft", "energy_above_hull_meV_per_atom": 264, "magnetic_order": "antiferromagnetic"}, "notes_on_the_results": {"notes": ["The conduction band comes within 0.02 eV of its bottom at the zone-boundary point k = (0.5, 0, 0.5) too.", "Electrons, whose edge lies at the zone-boundary point k = (0.5, 0.5, 0.5): 460 mₑ at 9° from b, 1100 at 16° from the normal to the bc plane and 6600 normal to the ab plane, with a harmonic mean of 930. Their band comes within 0.02 eV of that edge at the zone-boundary point k = (0.5, 0, 0.5), where the gap counts as direct. Their density-of-states mass, with all bands and valleys, is 20.5 mₑ. At the edge's own wavevector, the next band of its spin lies 0.81 eV higher. Among the states within 0.1 eV of the edge, that vertical distance falls to about 0.75 eV.", "Holes, whose edge lies at the zone-boundary point k = (0.5, 0, 0.5): 31.7 mₑ at 8° from the normal to the ac plane, 46.9 at 8° from a and 390 at 3° from the normal to the ab plane, with a harmonic mean of 54. Their density-of-states mass, with all bands and valleys, is 13.2 mₑ. At the edge's own wavevector, the next band of its spin lies 0.18 eV lower. Among the states within 0.1 eV of the edge, that vertical distance falls to about 0.07 eV.", "HSE06 puts the conduction bottom at zone-boundary point k = (0, 0, 0.5), so the electrons' masses may differ from these.", "HSE06 puts the valence top at zone-boundary point k = (0, 0, 0.5), so the holes' masses may differ from these.", "The gap of these bands, 1.40 eV, is well under HSE06's, 3.28, but HSE06 can overstate the gaps of such compounds, so either may be the nearer."], "on_the_method": {"known_error": "We have no test on magnets or on crystals of molecules or on bands as narrow as its electrons' and holes', whose masses depend strongly on the functional, and whose real carriers often hop as small polarons."}}, "run_times": {"this_property": ["r²SCAN+rVV10 single point with band energies, 4 runs (60 atoms, 75 k-points, spin-polarised): from 70 s (bands at 46 k-points) to 6.2 min (bands at 320 k-points) on 16 vCPUs, summing to 15 min.", "BoltzTraP2, band interpolation and Boltzmann transport (60 atoms, 8 bands, 66 irreducible k-points): 2 s on 4 vCPUs (AMD EPYC).", "Together these used 3.9 vCPU-hours."]}}